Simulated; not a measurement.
{"formula": "NbFe2Ir", "space_group": "P4/mmm", "property": "Mössbauer parameters", "of": {"nucleus": "193Ir"}, "method": {"name": "r²SCAN", "program": "dft", "known_error": "These runs use the DFT code's usual PAW data, as the ground state did."}, "notes": ["The hyperfine field rests on the calculated magnetic order, leaves out its orbital and dipolar parts, which can be as large, and isn't given as a value. It has hardly been tested at this nucleus, and may be several times off.", "Spin–orbit coupling is left out, which can move the gradients at and beside Ir. In our tests it moved some heavy elements' by next to nothing, and Bi's in Bi₂Se₃ by over half.", "The gradients are those of the magnetic state, whose order, uneven filling of the orbitals or slight distortion can give a site a gradient or an asymmetry that the structure's symmetry forbids.", "The remaining notes are on the crystal's structure and ground state.", "r²SCAN puts the magnetic metals Cr, Fe and Co too low in energy beside many of their compounds, so one that has been made can seem unstable, most of all where that element is among its competing phases.", "r²SCAN can give a metal moments that are too large, or that the real one lacks, and can choose the wrong order."], "values": {"sites": {"Ir": {"isomer_shift_mm_per_s": 1.41, "quadrupole_splitting_mm_per_s": 0.75, "Vzz_1e21_V_per_m2": 4.86, "asymmetry": 0, "Vzz_axis": "along c", "contact_hyperfine_field_T": null}}}, "structure": {"cell": {"a": 3.871, "c": 3.663}, "sites": [["Nb", "1a", 0, 0, 0], ["Fe", "2e", 0, 0.5, 0.5], ["Ir", "1c", 0.5, 0.5, 0]], "relaxed_in": "r²SCAN", "starting_structure": "a calculated one from the Alexandria database"}, "ground_state": {"method": "r²SCAN", "program": "dft", "energy_above_hull_meV_per_atom": 121, "magnetic_order": "antiferromagnetic"}, "notes_on_the_results": {"notes": ["The parameters are for atoms at rest. Velocities are for the γ ray of 73 keV. The splitting has the sign of eQVzz, for the ground level's tabulated quadrupole moment Q of +751 mb (Stone, IAEA, INDC(NDS)-0833, 2021).", "At Ir the calculation gives a contact hyperfine field of zero.", "By Löwdin's projections in the DFT code, Ir's d orbitals hold 7.99 electrons, and dxy + dx²−y² − (dxz + dyz)/2 − dz² is −0.04, with z along the axis of Vzz. These counts move charge from anions to cations, so they compare only between sites with like neighbours, and to about 0.03 electron. A positive imbalance makes Vzz more positive, but uneven p orbitals, which aren't counted, often outweigh it.", "The isomer shift is against Ir metal, from the density at the nucleus by a straight line that is fitted to the measured shifts of 7 sites. So few sites make the known error itself unsure, and five of them are complex ions, which we calculated in salts of our own choice."]}, "run_times": {"this_property": ["r²SCAN single point with electric field gradients (4 atoms, 18,000 k-points, spin-polarised): 78 s on 16 vCPUs (Intel Xeon).", "r²SCAN single point with electric field gradients on a coarser k-mesh as a check (4 atoms, 7,128 k-points, spin-polarised): 2.8 min on 4 vCPUs (Intel Xeon).", "r²SCAN single point (4 atoms, 3,744 k-points, spin-polarised): 42 s on 16 vCPUs (AMD EPYC).", "Together these used 43 vCPU-minutes."]}}